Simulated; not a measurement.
{"formula": "Cu6CrO8", "space_group": "Fm-3m", "property": "effective masses", "method": {"name": "r²SCAN+U without spin–orbit coupling or phonons, as the bare bands' conductivity masses, averaged over each edge's carriers at 300 K", "program": "The DFT code and BoltzTraP2 26.3.1", "known_error": "Our tests don't cover masses that fail their checks, or that are from a gap under 0.1 eV."}, "notes": ["These masses can depend strongly on the U, and with the same U two codes differed by a quarter in one of our tests. Real carriers in such a crystal may hop as small polarons, which are left out.", "The remaining notes are on the crystal's structure and ground state.", "r²SCAN binds monovalent Cu in oxides too weakly against divalent Cu and the metal, by about 0.1 eV for each Cu atom in our test against measurement. So it makes Cu₂O unstable against CuO and Cu, though the real one is stable.", "r²SCAN+U can choose the wrong magnetic order, or give one to a crystal that really has none."], "caution": "Some of these results are doubtful; see the notes after them.", "structure": {"cell": {"a": 9.004}, "sites": [["Cu", "24d", 0, 0.25, 0.25], ["Cr", "4a", 0, 0, 0], ["O", "32f", 0.1358, 0.1358, 0.1358]], "relaxed_in": "r²SCAN+U (U = 1 eV on Cr)", "starting_structure": "a calculated one, made by putting other elements into a structure from the Materials Project or the Crystallography Open Database and relaxing it with the learned potential PET-OMat"}, "values": {"electron_mass_mₑ": null, "hole_mass_mₑ": null}, "ground_state": {"method": "r²SCAN+U", "program": "dft", "energy_above_hull_meV_per_atom": 96, "magnetic_order": "antiferromagnetic", "kind_of_order_is_decided_in_this_method": false}, "notes_on_the_results": {"notes": ["Carrier masses, by BoltzTraP2 on the DFT code's bands in r²SCAN+U without spin–orbit coupling, whose gap is 0.06 eV. They are averaged over the carriers in all of a band edge's valleys at 300 K, with one relaxation time, and over magnetic domains. The figures in these notes are only a guide, and aren't given as values.", "Electrons: 1.70 mₑ in all directions. Their density-of-states mass, with all bands and valleys, is 2.66 mₑ. At the edge's own wavevector, the next band of its spin lies 0.47 eV higher. Among the states within 0.1 eV of the edge, that vertical distance falls to about 0.30 eV.", "Holes: 1.19 mₑ in all directions. Their density-of-states mass, with all bands and valleys, is 1.34 mₑ. At the edge's own wavevector, the next band of its spin lies 0.40 eV lower. Among the states within 0.1 eV of the edge, that vertical distance falls to about 0.04 eV.", "The magnetic cell is twice as large as the crystal's primitive cell. That folds the bands, so the next band can be the same one, brought from another wavevector.", "With a gap under 0.1 eV the masses are unsure, since a slight error in the levels could close it, or change a light mass greatly.", "The remaining notes are on the crystal's structure and ground state.", "The magnetic order is undecided, since the lowest states are too close to rank with confidence.", "In its magnetic order, a distortion shifts atoms by up to 0.01 Å, which is averaged out in the structure that is given.", "The crystal has moments on Cu, which has no U, and in our tests on such compounds so narrow a gap in r²SCAN+U was typically a seventh of HSE06's."]}, "run_times": {"this_property": ["r²SCAN+U single point with band energies, 8 runs (30 atoms, 256 k-points, spin-polarised): from 96 s (bands at 1 k-point) to 6.6 min (bands at 160 k-points) on 16 vCPUs, summing to 26 min.", "BoltzTraP2, band interpolation and Boltzmann transport (30 atoms, 12 bands, 564 irreducible k-points): 7 s on 4 vCPUs (AMD EPYC).", "Together these used 7.0 vCPU-hours."]}}